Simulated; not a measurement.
{"material": "amorphous SiO₂/largely crystalline HfO₂ with an oxide layer of 75% Ra and 25% Dy", "family": "dipole layers between amorphous silica and largely crystalline hafnia", "design": {"dopant": "Ra", "codopant": "Dy", "share": 25}, "added_cations_1e14_per_cm2": {"Dy": 1.81, "Ra": 5.44}, "method": "Learned potentials made this structure. NEP89 quenched the two films, and PET-MAD relaxed them, and then, with every mass set to 25 u, melted the middle of the stack at 5000 K, held it at 3200 K for 4.5 ps, cooled it to 1400 K in 9 ps and then to 100 K, and relaxed it. r²SCAN in our DFT code at 500 eV (PAW, Γ point, dipole correction) then relaxed it for up to 12 steps, towards 0.12 eV/Å. Atoms tagged 0 stayed where the potentials put them, and those tagged 2 moved as one body. The undoped stacks' and crystalline oxides' values were calculated beforehand in our DFT code, with the same PAW files. A threshold shift is the vacuum step of a blank, which is the same stack with a layer of HfO₂, less this stack's. The learned potential is poor for open 4f shells, so it melted Y in place of Dy, and only the DFT relaxation tells the two apart. There Dy is trivalent, with its 4f electrons held in the core, so their levels are left out of the gap.", "check_against_measurements": "This method missed its check: for six elements, differences between mean shifts were 0.32 V off, where 0.25 was allowed and predicting no change gives 0.44. That supports a large change's direction, and not its size. The other quantities are unchecked. Measured with Dy alone, in other stacks: about −0.25 V from a 1 nm cap, of which an unknown share reached the interface (Van Elshocht et al., Journal of Vacuum Science and Technology B 27, 209, 2009). No measured shift was compared for Ra.", "limits": "There is no silicon channel, gate metal or fixed charge, and the layer was put at the interface by hand. The potentials have no explicit long-range electrostatics. PET-MAD's energies favour large dipoles more than r²SCAN's do, so it probably exaggerates differences between layers. The slab's free faces can set its gap. The melt's height is fixed by an assumed volume for each oxide, which the added thickness mostly repeats.", "note": "This is one small glass. Its step scatters from glass to glass by 0.6 to 1.2 V, depending on the layer, so only the mean of many is a prediction. A state's shares are as our DFT code divides it among the atoms, and another division would give other shares.", "caution": "Some of these results are doubtful; see the notes after them.", "zero_of_the_shifts": "The blank only adds HfO₂ to HfO₂, which should shift nothing, yet its vacuum step lies 0.26 ± 0.05 V from that of the stack with no layer, for an unknown cause. So the zero of these shifts is unsure by about that much, and those from the blank were mostly more negative than the measured ones.", "threshold_shift_of_all_cells_V": {"mean": -1.025, "standard_error": 0.08, "cells": 124, "mean_from_the_stack_with_no_layer": -0.768}, "r2SCAN": {"vacuum_step_hafnia_less_silica_eV": -0.889, "slab_gap_eV": 3.767, "highest_filled_state_shares": {"Si": 0.02, "O": 0.94, "Hf": 0.02, "Ra": 0.01, "Dy": 0.0}, "lowest_empty_state_shares": {"Si": 0.03, "O": 0.54, "Hf": 0.03, "Ra": 0.37, "Dy": 0.02}, "threshold_shift_V": -1.133, "largest_force_left_eV_per_angstrom": 0.086, "dopants": {"Dy": {"effective_coordination_number": 5.59, "oxygen_bond_angstrom": 2.28, "share_of_its_oxygens_on_Si": 0.4, "share_of_its_oxygens_on_Hf": 0.6}, "Ra": {"effective_coordination_number": 5.44, "oxygen_bond_angstrom": 2.786, "share_of_its_oxygens_on_Si": 0.46, "share_of_its_oxygens_on_Hf": 0.54}}, "Si_O_Si_bridges": 44, "oxygens_on_one_Si": 8, "O_O_bonds": 0}, "structure_from_the_learned_potentials": {"cell_angstrom": [10.5, 10.5, 30.0], "elements": "Si O Si O Si O Si Si O O O Si O Si O O O Si O O O O Si O Si O O O O Si O O O O O O Si Si Si Si Si O O O O O Si O O O O O O O O O Si O O O Si Si O O O Si O Si O O Si Si O O Hf Hf O O Hf O Hf O O O O Hf Hf O Hf O Hf O O Hf O O O O O Hf O Hf O O O O Hf O O O O Hf O O Hf O O Hf Hf O O Hf O Hf Hf O Hf O O O Hf O O O Hf O O O O O O Hf Hf O O Ra Dy O O O O Ra Ra Dy O Ra O Ra O Ra O", "tags": "01010000111111011111110110011001001011101000011110000010000101001101001012122112212112211222111221112121111122121111221112221212122122122212122211111111111111111", "positions_angstrom": [[3.743, 9.258, 7.386], [6.39, 2.879, 10.987], [0.996, 9.025, 6.544], [4.233, 1.486, 11.092], [5.669, 6.847, 7.552], [3.729, 0.395, 7.599], [1.188, 6.043, 6.225], [9.689, 3.949, 5.993], [2.258, 5.762, 15.29], [4.254, 4.172, 10.722], [7.714, 9.622, 12.806], [8.71, 1.35, 9.428], [0.982, 7.486, 10.254], [0.919, 6.056, 11.03], [6.398, 7.084, 8.977], [9.238, 5.499, 14.582], [0.765, 1.165, 12.373], [9.696, 4.699, 13.265], [0.376, 4.849, 10.073], [8.764, 0.107, 10.473], [10.444, 5.847, 12.337], [2.384, 2.051, 14.284], [3.985, 4.706, 6.346], [10.222, 9.3, 12.151], [2.72, 8.855, 14.308], [5.349, 4.508, 5.42], [6.988, 3.467, 7.254], [8.793, 2.818, 10.182], [2.344, 9.611, 12.885], [10.188, 5.199, 8.659], [9.614, 4.097, 7.621], [0.162, 3.413, 13.686], [8.946, 6.193, 8.944], [3.477, 3.138, 6.585], [2.143, 3.405, 11.997], [4.702, 2.614, 8.666], [7.75, 3.749, 11.05], [3.711, 5.981, 14.594], [4.859, 2.699, 10.296], [4.295, 1.884, 7.282], [1.128, 10.128, 11.918], [2.595, 9.152, 6.236], [4.532, 5.652, 7.596], [8.241, 4.316, 5.288], [0.747, 9.041, 8.155], [2.453, 5.926, 11.473], [3.239, 4.588, 11.878], [8.181, 7.937, 10.802], [3.918, 4.904, 13.317], [8.18, 1.117, 6.25], [0.695, 7.567, 5.878], [9.844, 1.242, 8.259], [0.072, 10.287, 6.056], [0.232, 5.026, 5.407], [1.634, 9.985, 10.413], [2.716, 5.594, 5.821], [6.854, 4.629, 6.103], [5.634, 1.477, 6.469], [7.288, 1.22, 8.661], [8.415, 3.946, 12.546], [9.772, 1.103, 6.608], [8.649, 9.363, 11.531], [5.046, 8.304, 7.049], [3.22, 8.6, 8.779], [7.394, 5.314, 10.704], [7.71, 6.673, 9.845], [6.85, 6.189, 6.612], [1.696, 8.706, 9.408], [0.929, 5.877, 7.836], [10.278, 2.436, 5.809], [1.422, 2.501, 13.101], [7.044, 1.832, 7.164], [0.587, 0.917, 17.048], [2.993, 2.933, 22.699], [7.822, 9.206, 17.26], [1.744, 6.425, 24.286], [5.848, 4.679, 24.709], [3.649, 7.543, 13.955], [2.934, 9.756, 20.559], [0.598, 4.676, 24.712], [1.745, 2.927, 24.285], [1.279, 2.668, 19.296], [8.242, 2.926, 22.7], [9.465, 1.12, 20.913], [6.816, 4.658, 20.945], [9.656, 8.175, 23.181], [6.994, 2.927, 24.286], [7.522, 0.339, 16.287], [2.849, 3.035, 20.563], [0.6, 8.176, 24.706], [4.407, 8.179, 23.181], [5.522, 9.929, 22.896], [4.126, 4.672, 21.095], [5.376, 4.745, 19.486], [6.888, 1.238, 20.59], [0.6, 1.178, 24.708], [8.242, 6.43, 22.699], [6.643, 9.756, 18.951], [3.906, 3.382, 18.862], [5.442, 8.012, 19.061], [3.041, 4.681, 24.658], [7.953, 6.422, 20.619], [0.27, 6.424, 22.896], [1.622, 4.653, 20.844], [4.19, 8.172, 20.986], [1.639, 8.159, 20.871], [7.908, 9.956, 20.592], [1.317, 6.379, 19.158], [0.272, 2.928, 22.895], [2.991, 9.926, 22.698], [9.244, 2.947, 18.917], [9.657, 4.675, 23.182], [4.107, 6.371, 19.063], [6.669, 3.366, 18.736], [10.401, 1.182, 18.972], [6.168, 8.137, 17.097], [8.292, 1.181, 24.657], [1.743, 9.926, 24.283], [0.168, 8.097, 19.467], [9.335, 8.222, 21.054], [8.829, 8.12, 15.885], [9.657, 1.178, 23.182], [5.849, 1.177, 24.711], [6.993, 6.428, 24.284], [7.938, 2.931, 20.543], [3.042, 8.177, 24.656], [2.746, 6.417, 20.596], [3.041, 1.179, 24.651], [6.814, 8.106, 20.69], [8.288, 4.678, 24.654], [4.407, 4.679, 23.182], [9.373, 4.658, 20.996], [8.292, 8.178, 24.658], [8.241, 9.929, 22.7], [0.15, 4.694, 19.376], [5.521, 2.928, 22.897], [2.992, 6.428, 22.699], [5.85, 8.18, 24.708], [9.304, 6.466, 19.093], [0.268, 9.926, 22.896], [6.651, 6.246, 18.926], [4.409, 1.177, 23.18], [6.995, 9.928, 24.287], [5.521, 6.43, 22.894], [1.319, 8.587, 15.055], [5.441, 1.24, 18.092], [0.282, 6.781, 15.937], [0.627, 8.265, 17.519], [0.089, 4.845, 17.262], [1.299, 10.211, 19.399], [5.045, 5.78, 15.434], [6.835, 7.373, 14.229], [9.625, 0.257, 14.732], [2.065, 9.734, 17.132], [3.682, 1.157, 20.87], [4.841, 1.002, 13.389], [3.795, 9.426, 18.678], [7.945, 4.724, 16.92], [9.18, 9.801, 18.869], [2.182, 3.453, 16.572], [3.523, 9.862, 15.295]]}, "structure_after_r2SCAN": {"cell_angstrom": [10.5, 10.5, 30.0], "elements": "Si O Si O Si O Si Si O O O Si O Si O O O Si O O O O Si O Si O O O O Si O O O O O O Si Si Si Si Si O O O O O Si O O O O O O O O O Si O O O Si Si O O O Si O Si O O Si Si O O Hf Hf O O Hf O Hf O O O O Hf Hf O Hf O Hf O O Hf O O O O O Hf O Hf O O O O Hf O O O O Hf O O Hf O O Hf Hf O O Hf O Hf Hf O Hf O O O Hf O O O Hf O O O O O O Hf Hf O O Ra Dy O O O O Ra Ra Dy O Ra O Ra O Ra O", "tags": "01010000111111011111110110011001001011101000011110000010000101001101001012122112212112211222111221112121111122121111221112221212122122122212122211111111111111111", "positions_angstrom": [[3.743, 9.258, 7.386], [6.402, 2.815, 10.961], [0.996, 9.025, 6.544], [4.235, 1.41, 11.06], [5.669, 6.847, 7.552], [3.729, 0.395, 7.599], [1.188, 6.043, 6.225], [9.689, 3.949, 5.993], [2.202, 5.524, 15.312], [4.262, 4.104, 10.714], [7.634, 9.587, 12.755], [8.711, 1.314, 9.431], [0.992, 7.434, 10.237], [0.931, 6.001, 11.03], [6.398, 7.084, 8.977], [9.192, 5.319, 14.553], [0.77, 1.02, 12.411], [9.723, 4.569, 13.243], [0.368, 4.816, 10.054], [8.754, 0.052, 10.446], [10.478, 5.748, 12.343], [2.501, 1.968, 14.161], [3.985, 4.706, 6.346], [10.17, 9.198, 12.125], [2.662, 8.641, 14.322], [5.349, 4.508, 5.42], [6.988, 3.467, 7.254], [8.809, 2.783, 10.156], [2.298, 9.365, 12.87], [10.188, 5.199, 8.659], [9.614, 4.097, 7.621], [0.197, 3.293, 13.648], [8.946, 6.193, 8.944], [3.477, 3.138, 6.585], [2.076, 3.306, 11.879], [4.702, 2.614, 8.666], [7.748, 3.693, 11.021], [3.651, 5.743, 14.625], [4.865, 2.636, 10.304], [4.295, 1.884, 7.282], [1.105, 9.993, 11.943], [2.595, 9.152, 6.236], [4.532, 5.652, 7.596], [8.241, 4.316, 5.288], [0.747, 9.041, 8.155], [2.469, 5.844, 11.418], [3.2, 4.473, 11.845], [8.149, 7.885, 10.805], [3.842, 4.758, 13.29], [8.18, 1.117, 6.25], [0.695, 7.567, 5.878], [9.844, 1.242, 8.259], [0.072, 10.287, 6.056], [0.232, 5.026, 5.407], [1.62, 9.933, 10.429], [2.716, 5.594, 5.821], [6.854, 4.629, 6.103], [5.634, 1.477, 6.469], [7.288, 1.22, 8.661], [8.435, 3.866, 12.492], [9.772, 1.103, 6.608], [8.604, 9.315, 11.514], [5.046, 8.304, 7.049], [3.22, 8.6, 8.779], [7.382, 5.251, 10.651], [7.701, 6.637, 9.846], [6.85, 6.189, 6.612], [1.691, 8.675, 9.413], [0.929, 5.877, 7.836], [10.278, 2.436, 5.809], [1.456, 2.387, 13.046], [7.044, 1.832, 7.164], [0.437, 0.61, 17.006], [2.773, 2.574, 22.624], [7.679, 8.901, 17.203], [1.524, 6.066, 24.21], [5.628, 4.321, 24.634], [3.63, 7.338, 14.036], [2.772, 9.416, 20.485], [0.378, 4.317, 24.637], [1.525, 2.569, 24.21], [1.096, 2.33, 19.244], [8.023, 2.568, 22.625], [9.26, 0.774, 20.846], [6.615, 4.315, 20.902], [9.436, 7.816, 23.106], [6.774, 2.569, 24.211], [7.32, -0.01, 16.196], [2.668, 2.684, 20.477], [0.38, 7.817, 24.631], [4.187, 7.821, 23.106], [5.302, 9.57, 22.821], [3.937, 4.318, 21.029], [5.198, 4.392, 19.428], [6.693, 0.896, 20.524], [0.38, 0.819, 24.633], [8.022, 6.072, 22.624], [6.462, 9.423, 18.869], [3.728, 3.035, 18.797], [5.286, 7.674, 18.963], [2.821, 4.322, 24.582], [7.764, 6.08, 20.542], [0.05, 6.065, 22.821], [1.447, 4.308, 20.757], [4.008, 7.82, 20.926], [1.468, 7.832, 20.812], [7.705, 9.631, 20.51], [1.12, 6.059, 19.131], [0.052, 2.569, 22.82], [2.771, 9.568, 22.623], [9.073, 2.608, 18.835], [9.437, 4.317, 23.107], [3.932, 6.033, 19.0], [6.495, 3.035, 18.681], [10.224, 0.86, 18.908], [6.062, 7.77, 17.018], [8.072, 0.822, 24.582], [1.523, 9.567, 24.208], [-0.005, 7.77, 19.423], [9.14, 7.87, 20.993], [8.758, 7.864, 15.865], [9.437, 0.819, 23.107], [5.629, 0.819, 24.636], [6.773, 6.07, 24.209], [7.728, 2.589, 20.429], [2.822, 7.819, 24.581], [2.57, 6.079, 20.52], [2.821, 0.821, 24.576], [6.628, 7.768, 20.613], [8.068, 4.32, 24.579], [4.187, 4.32, 23.107], [9.174, 4.315, 20.916], [8.072, 7.82, 24.582], [8.021, 9.57, 22.625], [-0.031, 4.349, 19.297], [5.301, 2.569, 22.822], [2.772, 6.069, 22.624], [5.63, 7.822, 24.633], [9.116, 6.141, 19.019], [0.048, 9.568, 22.821], [6.466, 5.902, 18.88], [4.189, 0.819, 23.105], [6.775, 9.569, 24.212], [5.301, 6.071, 22.819], [1.257, 8.334, 15.05], [5.208, 0.893, 17.972], [0.215, 6.482, 15.933], [0.526, 7.96, 17.504], [-0.036, 4.565, 17.218], [1.135, 9.914, 19.369], [4.998, 5.455, 15.432], [6.728, 7.168, 14.219], [9.548, -0.089, 14.707], [1.918, 9.455, 17.104], [3.508, 0.811, 20.817], [4.871, 0.694, 13.317], [3.627, 9.08, 18.613], [7.756, 4.574, 16.88], [9.014, 9.473, 18.806], [2.029, 3.125, 16.537], [3.424, 9.692, 15.293]]}, "notes_on_the_results": {"known_limit": "Where our DFT code holds a lanthanide's 4f shell in the core, it uses pslibrary's PAW files with an added f projector. That projector was set by agreement with VASP, so a repeat in VASP isn't wholly independent. "}, "run_times": ["melt and quench of 2 cells with the learned potential PET-MAD, 64 runs (161 atoms): 2,037 to 5,938 s each on 4 vCPUs (AMD EPYC, Intel Xeon).", "r²SCAN relaxation in our DFT code, 127 runs (161 atoms): 320 to 2,757 s each on 16 vCPUs (AMD EPYC, Intel Xeon).", "HSE06 single point in our DFT code, 4 runs (161 atoms): 553 to 1,303 s each on 16 vCPUs (AMD EPYC, Intel Xeon)."]}